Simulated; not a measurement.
{"formula": "ZnIn2Te4", "space_group": "P-42m", "property": "second-order optical susceptibility", "method": {"name": "r²SCAN perturbation theory to third order, for the electrons at low frequency with the ions held, on the structure from r²SCAN+rVV10", "program": "The DFT code, with our own scripts for the figures over directions", "known_error": "In our tests on CdTe, ZnGeP₂, GaAs and ZnO, whose gaps in r²SCAN are under 1.5 eV, the largest entries were 1.2, 1.2, 1.35 and 3.2 times those measured with infrared light (ZnO's by Zu et al., arXiv:2304.14532), and a smaller entry was far rougher."}, "notes": ["The response has local fields but no excitons, and keeps r²SCAN's own gap, which is about 1.2 eV on its k-mesh, though a mesh can miss the band edges.", "d is half of χ⁽²⁾, in Voigt's notation with x, y and z along a, b and c. Symmetry, and Kleinman's at low frequency, gives the entries that aren't listed, and all change sign in the inverted crystal.", "A powder's d is Kurtz and Perry's root mean square over orientations, which ignores phase matching. The largest d is a size, without its sign.", "A direction in square brackets is a lattice vector's.", "The values leave out spin–orbit coupling.", "The remaining notes are on the crystal's structure and ground state.", "Without spin–orbit coupling, a narrow gap in r²SCAN+rVV10 of a compound of Sb, Te, Hg or Tl can be too wide as well as too narrow.", "With spin–orbit coupling a gap in r²SCAN+rVV10 is usually too narrow, so it needn't be nearer the real one than the gap without."], "structure": {"cell": {"a": 6.19, "c": 6.115}, "sites": [["Zn", "1a", 0, 0, 0], ["In", "2f", 0.5, 0, 0.5], ["Te", "4n", 0.2647, 0.2647, 0.2139]], "relaxed_in": "r²SCAN+rVV10", "starting_structure": "a calculated one from the Alexandria database"}, "values": {"powder_d_pm_per_V": 84.7, "largest_d_with_pump_and_harmonic_polarised_alike_pm_per_V": 116, "light_polarised_for_that_d": "along [111]", "d_pm_per_V": {"d14": 100}, "refractive_indices_for_light_polarised": {"across c": 2.961, "along c": 2.98}, "miller_ratio_pm_per_V": 0.178}, "ground_state": {"method": "r²SCAN+rVV10", "program": "dft", "energy_above_hull_meV_per_atom": 0, "magnetic_order": "none"}, "notes_on_the_results": {"notes": ["Miller's ratio is the powder's d over the cube of the mean linear susceptibility. The run bounds its own numerical error at 0.05 pm/V in an entry of d."]}, "run_times": {"this_property": ["r²SCAN DFPT Raman tensors and χ⁽²⁾ with their ground state (7 atoms, 4×4×4 k-mesh, 7×7×7 k-mesh for the density and further k-points of its own for the field's response): 3.4 min on 16 vCPUs (AMD EPYC)."]}}